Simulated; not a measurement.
{"formula": "Ga2Te3", "space_group": "Cc", "property": "point defect", "of": {"defect": "Mn on Ga's site", "site": ["Ga", "4a", 0, 0.0866, 0]}, "method": {"name": "HSE06 supercell at one k-point, with the atoms held where r²SCAN+rVV10 left them after a search in PBEsol, and corrected for its size", "program": "VASP 6.6.1, with our DFT code for the band gap and the permittivities, and pydefect 0.10.1 for the correction", "known_error": "Twelve levels of V to Ni in five semiconductors, none an oxide or halide, lay 0.2 eV too near the valence band on average and up to 0.75."}, "notes": ["Charges from +4 to −4 were calculated, in a supercell of 50 atoms whose images lie 11.7 Å apart. There, at one mean-value k-point, away from Γ, VASP relaxed 52 defect structures with PBEsol, and then, with r²SCAN+rVV10, the best at each charge that the defect held. A relaxation stops, often at its first step in the second functional, once it is predicted to gain under 4 meV more in the first or 8 meV in the second, and that gain is counted. One that runs out of steps may have up to 50 meV left. The size correction (after Kumagai and Oba) uses a static permittivity of 12.0 to 15.3 by axis. Of two sites it is on the one that is lowest at a charge of +4, by 0.07 eV in PBEsol. Its other charges were started only there, and on another site its levels may differ.", "Where Mn has a partly filled d or f shell, its levels are less sure, since its structures and spins come from semilocal functionals, and a hybrid too can misplace such a shell.", "Only the nearest neighbours are listed, so longer bonds may be left out.", "The remaining notes are on the crystal's structure and ground state.", "Without spin–orbit coupling, a narrow gap in r²SCAN+rVV10 of a compound of Sb, Te, Hg or Tl can be too wide as well as too narrow.", "With spin–orbit coupling a gap in r²SCAN+rVV10 is usually too narrow, so it needn't be nearer the real one than the gap without."], "caution": "Some of these results are doubtful; see the notes after them.", "values": {"host_band_gap_eV": 1.35, "stable_charges": [0, -1], "transition_levels": [{"charges": "0/-1", "above_valence_band_eV": null, "below_conduction_band_eV": null}]}, "structure": {"cell": {"a": 7.231, "b": 12.634, "c": 7.21, "beta": 108.83}, "sites": [["Ga", "4a", 0, 0.0866, 0], ["Ga", "4a", 0.0283, 0.2497, 0.5032], ["Te", "4a", 0.1275, 0.4176, 0.3581], ["Te", "4a", 0.1384, 0.2637, 0.8915], ["Te", "4a", 0.1697, 0.0772, 0.3873]], "relaxed_in": "r²SCAN+rVV10", "starting_structure": "a calculated one from the Materials Project"}, "ground_state": {"method": "r²SCAN+rVV10", "program": "our DFT code", "energy_above_hull_meV_per_atom": 0, "magnetic_order": "none"}, "notes_on_the_results": {"notes": ["VASP then ran HSE06 on five of the defect's structures and on the perfect cell, with the atoms held. Those are the states that were stable in r²SCAN or might become so, with any other spin that lay lowest in PBEsol but that neither of the two could hold, and the hybrid hasn't tested any other charge. The valence-band top is the perfect cell's highest level, moved by r²SCAN's step from its k-point to the true top, and the gap of 1.3 eV is HSE06's by our DFT code. These values leave out spin–orbit coupling, which narrows the ground state's gap by 0.16 eV.", "A carrier is widely spread in the hybrid. In so small a cell its exchange with itself and the size correction then make its level too deep, so that isn't settled. In our tests such acceptors came out 0.15 to 0.35 eV deeper than measured.", "As the Fermi level rises through the gap, the defect's charge goes from 0 to −1. (0/−1) isn't settled, and came out 0.08 eV above the valence-band top and 1.27 eV below the conduction-band bottom. No positive state was found to be stable in the gap.", "Counting from the valence-band top, the study from r²SCAN+rVV10's energies, in the same gap, has (0/−1) at 0.00 eV.", "At a charge of 0, with four unpaired electrons and 87% of the atoms' spin on one Mn, it has 4 Te at 2.61 to 2.71 Å, where Ga had 4 Te at 2.55 to 2.67 Å. At a charge of −1, with five unpaired electrons and 97% of the atoms' spin on one Mn, it has 4 Te at 2.64 to 2.73 Å, where Ga had 4 Te at 2.55 to 2.67 Å.", "In HSE06 some of the charge is in a band at a charge of +4, +2 and −3, so those are left out.", "At a charge of 0 a carrier has a wide orbital, which in so small a cell gains up to 0.08 eV too much by exchange with itself, so it may be bound that much less."]}, "run_times": {"this_property": ["Our DFT code, r²SCAN single point, 2 runs (10 atoms): 14 s (36 k-points) and 27 s (5×5×5 k-mesh) on 4 vCPUs (AMD EPYC).", "Our DFT code, r²SCAN single point with band energies (10 atoms, 36 k-points, bands at 79 k-points): 18 s on 16 vCPUs (AMD EPYC).", "Our DFT code, r²SCAN single point with band energies, 3 runs (10 atoms): from 18 s (4×4×4 k-mesh, bands at 4 k-points) to 26 s (36 k-points, bands at 46 k-points) on 4 vCPUs (AMD EPYC), summing to 68 s.", "Our DFT code, HSE06 single point with band energies (10 atoms, 60 k-points, bands at 5 k-points): 5.0 min on 16 vCPUs (AMD EPYC).", "Our DFT code, r²SCAN DFPT Γ-point phonons, permittivity and Born charges with their ground state (10 atoms, 80 k-points, 6×6×6 k-mesh for the density and further k-points of its own for the field's response): 3.9 min on 16 vCPUs (AMD EPYC).", "pydefect, finite-size charge corrections, 59 runs: 2 to 4 s each on 4 vCPUs, summing to 2.2 min.", "Its runs, timed or not, include those on the perfect crystal, and the semilocal search for the defect's structures."]}}